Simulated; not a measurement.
{"formula": "YMo2SbO9", "space_group": "C2/c", "property": "point defect", "of": {"defect": "Y on Sb's site"}, "method": {"name": "r²SCAN supercell at one k-point, searched from several starting structures in PBEsol, corrected for its size, and set against HSE06's band edges", "program": "VASP 6.6.1, with our DFT code for the band edges and the permittivity, and pydefect 0.10.1 for the correction"}, "notes": ["Charges from +4 to −4 were calculated, in a supercell of 52 atoms whose images lie 9.6 Å apart. There, at one mean-value k-point, away from Γ, VASP relaxed 27 defect structures with PBEsol, and then, with r²SCAN, the best at each charge that the defect held. A relaxation stops, often at its first step in the second functional, once it is predicted to gain under 4 meV more in the first or 8 meV in the second, and that gain is counted. One that runs out of steps may have up to 50 meV left. The size correction (after Kumagai and Oba) uses a static permittivity of 9.2 to 13.6 by axis.", "An electron that might trap itself beside it wasn't sought. Only the nearest neighbours are listed, so longer bonds may be left out.", "The remaining notes are on the crystal's structure and ground state.", "In a wide-gap oxide of Ti, V, Nb, Ta, Mo or W, the gap in r²SCAN is typically 0 to 15% below the measured edge of absorption, by our tests."], "caution": "Some of these results are doubtful; see the notes after them.", "values": {"stable_charges": null, "transition_levels": null, "formation_energy_with_fermi_level_at_valence_band_top_eV": null, "formation_energy_with_fermi_level_in_mid_gap_eV": null}, "structure": {"cell": {"a": 12.914, "b": 14.119, "c": 10.712, "beta": 123.86}, "sites": [["Y", "4e", 0, 0.1258, 0.25], ["Y", "4e", 0, 0.6714, 0.25], ["Mo", "8f", 0.1533, 0.1067, 0.0267], ["Mo", "8f", 0.2464, 0.1879, 0.6957], ["Sb", "8f", 0.135, 0.4822, 0.5343], ["O", "8f", 0.0182, 0.4416, 0.6011], ["O", "8f", 0.0806, 0.0147, 0.899], ["O", "8f", 0.0831, 0.2141, 0.9341], ["O", "8f", 0.1176, 0.263, 0.2729], ["O", "8f", 0.1343, 0.0883, 0.176], ["O", "8f", 0.1402, 0.1648, 0.5046], ["O", "8f", 0.1791, 0.269, 0.7549], ["O", "8f", 0.1876, 0.4085, 0.9231], ["O", "8f", 0.2133, 0.4232, 0.2013]], "relaxed_in": "r²SCAN", "starting_structure": "a calculated one from the Materials Project"}, "ground_state": {"method": "r²SCAN", "program": "our DFT code", "energy_above_hull_meV_per_atom": 0, "magnetic_order": "none"}, "notes_on_the_results": {"notes": ["The band edges are HSE06's, by our DFT code, 4.2 eV apart. Aligned by the mean electrostatic potential, HSE06's valence-band top lies 0.44 eV below r²SCAN's, and its conduction-band bottom 0.36 eV above r²SCAN's, whose gap is 3.43 eV with the supercell's settings. These values leave out spin–orbit coupling, which hardly changes the ground state's gap. Unless it is said below, a deep level stays put while those edges move, so its depth changes by that edge's shift.", "The defect's levels aren't settled, since at a charge of +4, +2, −3 and −4 the whole cell rearranged. Started from the same rearrangement, the perfect supercell gains nothing that matters in PBEsol, so the rearrangement is the defect's own, and reaches too far for this cell.", "The study goes on without counting those runs of the defect, so none of the numbers below is settled. That leaves no calculated state at a charge of +4, −3 and −4, though one there may be stable. It may lie far lower, so any formation energy below may be far too high, and any charge beyond those that were calculated is a guess. As the Fermi level rises through the gap, the defect's charge goes from +3 to +1, then 0, then −1. (+3/+1) isn't settled: it comes out 0.21 eV above the valence-band top and 4.02 eV below the conduction-band bottom, but would move towards the trapped hole's level by as much as that one is too deep, divided by its change of charge. The crossing (+3/0) doesn't depend on that, and lies 0.54 eV above the valence-band top. (+1/0) lies 1.19 eV above the valence-band top and 3.04 eV below the conduction-band bottom: its hole traps itself on and around one Sb (one with 4 O neighbours). That comes from the closed shell's own orbital, counted from the band edge, which avoids the self-interaction that spreads such a carrier. This level moves with that edge, so HSE06's shift is no part of its depth. In our tests a carrier that spreads this far over its neighbours came out 0.2 to 0.3 eV too deep in a cell of the usual size. This study doesn't try the perfect crystal, which may trap a hole as deeply by itself. (0/−1) lies 3.73 eV above the valence-band top and 0.50 eV below the conduction-band bottom. But one of the defect's orbitals is on the border between those that move with their band edge and those that don't, which leaves its acceptor level (between 3.73 and 4.08 eV above the valence-band top) unsettled.", "At a charge of 0, it has 6 O at 2.15 to 2.49 Å, where Sb had 4 O at 1.99 to 2.27 Å, and lies 0.4 Å off the site, and one O atom has moved 1.1 Å towards the defect's site. At a charge of −1, with one unpaired electron and 70% of the atoms' spin on one Mo, it has 6 O at 2.15 to 2.40 Å, where Sb had 4 O at 1.99 to 2.27 Å, and lies 0.4 Å off the site, and one O atom has moved 1.1 Å towards the defect's site. At a charge of +3, with one unpaired electron and 95% of the atoms' spin on two O, it has 7 O at 2.19 to 2.39 Å, where Sb had 4 O at 1.99 to 2.27 Å, and lies 0.9 Å off the site, and one O atom has moved 1.7 Å off its site, and two O have formed a bond of 1.37 Å. At a charge of +1 the defect has the trapped hole. 31% of its orbital is on one Sb, with 38% in all on two O nearby. The Sb's 4 bonds to O, of 1.97 to 2.45 Å, shorten by between 0.02 and 0.33 Å. The Sb moves 0.25 Å relative to those neighbours.", "Formation energy, not settled: 1.23 eV with the Fermi level in mid-gap (−0.38 eV at the valence-band top and 0.73 eV at the conduction-band bottom), under the conditions of growth that favour the defect most, with chemical potentials, counted from the elements at 0 K, of −6.75 eV for Y and −0.04 eV for Sb, in equilibrium with solid Y₂Mo₃O₁₂ (structure by analogy) and solid Y₃Sb₅O₁₂ from the Materials Project. Under the conditions that favour it least, it costs 0.39 eV more. Where the energy is below zero, the defect would form until it had moved the Fermi level.", "At a charge of +1 the defect can capture an electron from the conduction-band bottom, which frees 3.04 eV. Its luminescence isn't settled, since its levels aren't, so these numbers are only for information. The atoms then move, by 4.4 amu^½ Å in mass-weighted distance, and give 1.06 eV to phonons, so the emission peaks at 1.98 eV. Of that relaxation, 0.29 eV is the correction for the cell's size, mostly for the ions' polarisation beyond it. The motion and its forces are only those within the cell. By the forces that set off that motion, the phonons' mean energy is 59 meV, and so the Huang–Rhys factor is 18. That makes the band 0.59 eV wide at half its height in the cold, and 0.65 eV at 300 K. The two states' parabolas cross 0.93 eV up, which is the classical barrier to capture without light. Any error in HSE06's gap passes into these energies.", "At a charge of +4, +2, −3 and −4 at least one starting structure didn't settle, or rearranged the whole cell, and is left out.", "These further numbers aren't settled. States at a charge of +4, +2 and −3 aren't counted, since the whole cell rearranged. If they are counted, then by r²SCAN's own states, at +4, +3, +2, +1, 0, −1, −2 and −3, without the trapped one, (+4/+2) lies 0.31 eV above the valence-band top, (+2/+1) lies 0.81 eV above the valence-band top and (−1/−3) lies 0.32 eV below the conduction-band bottom."], "on_the_method": {"known_error": "This sort of defect wasn't checked systematically, but donors' levels deeper than 0.1 eV were 0.4 eV from measured ones on average, and anion vacancies' 0.6 eV; formation energies were 0.5 eV off for Schottky and Frenkel pairs, nearly all in halides, and a like calculation of neutral oxygen vacancies was 0.8 eV off."}}, "run_times": {"this_property": ["Our DFT code, r²SCAN single point (52 atoms, 18 k-points): 14 s on 16 vCPUs (AMD EPYC).", "Our DFT code, HSE06 single point with band energies (52 atoms, 8 k-points, bands at 2 k-points): 4.5 min on 32 vCPUs (AMD EPYC).", "Our DFT code, r²SCAN single point with band energies (52 atoms, 3×3×3 k-mesh, bands at 4 k-points): 19 s on 16 vCPUs (AMD EPYC).", "Our DFT code, r²SCAN DFPT Γ-point phonons, permittivity and Born charges with their ground state (52 atoms, 18 k-points, further k-points of its own for the field's response): 5.3 min on 16 vCPUs (AMD EPYC).", "pydefect, finite-size charge corrections, 39 runs: 1 to 4 s each on 4 vCPUs, summing to 84 s.", "Its runs, timed or not, include those on the perfect crystal, and any on an element, but not those behind its hull of competing phases."]}}